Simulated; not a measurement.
{"material": "amorphous SiO₂/largely crystalline HfO₂ with an oxide layer of 75% Al and 25% Nb", "family": "dipole layers between amorphous silica and largely crystalline hafnia", "design": {"dopant": "Nb", "codopant": "Al", "share": 75}, "added_cations_1e14_per_cm2": {"Al": 5.44, "Nb": 1.81}, "method": "Learned potentials made this structure. NEP89 quenched the two films, and PET-MAD relaxed them, and then, with every mass set to 25 u, melted the middle of the stack at 5000 K, held it at 3200 K for 4.5 ps, cooled it to 1400 K in 9 ps and then to 100 K, and relaxed it. r²SCAN at 500 eV (PAW, Γ point, dipole correction) then relaxed it for up to 12 steps, towards 0.12 eV/Å. Atoms tagged 0 stayed where the potentials put them, and those tagged 2 moved as one body. The undoped stacks' and crystalline oxides' values were calculated beforehand in the DFT code, with the same PAW files. A threshold shift is the vacuum step of a blank, which is the same stack with a layer of HfO₂, less this stack's.", "check_against_measurements": "This method missed its check: for six elements, differences between mean shifts were 0.32 V off, where 0.25 was allowed and predicting no change gives 0.44. That supports a large change's direction, and not its size. The other quantities are unchecked. Measured with Al alone, in other stacks: +40 mV for each 10¹⁴/cm² (Suarez-Segovia et al., IEEE Electron Device Letters), and +0.12 V for 0.56 nm of its oxide (Zheng et al., IEEE Transactions on Electron Devices, 2022). No measured shift was compared for Nb.", "limits": "There is no silicon channel, gate metal or fixed charge, and the layer was put at the interface by hand. The potentials have no explicit long-range electrostatics. PET-MAD's energies favour large dipoles more than r²SCAN's do, so it probably exaggerates differences between layers. The slab's free faces can set its gap. The melt's height is fixed by an assumed volume for each oxide, which the added thickness mostly repeats.", "note": "This is one small glass. Its step scatters from glass to glass by 0.6 to 1.2 V, depending on the layer, so only the mean of many is a prediction. A state's shares are as the DFT code divides it among the atoms, and another division would give other shares.", "zero_of_the_shifts": "The blank only adds HfO₂ to HfO₂, which should shift nothing, yet its vacuum step lies 0.26 ± 0.05 V from that of the stack with no layer, for an unknown cause. So the zero of these shifts is unsure by about that much, and those from the blank were mostly more negative than the measured ones.", "threshold_shift_of_all_cells_V": {"mean": 0.291, "standard_error": 0.074, "cells": 128, "mean_from_the_stack_with_no_layer": 0.556}, "r2SCAN": {"vacuum_step_hafnia_less_silica_eV": -3.519, "slab_gap_eV": 2.384, "highest_filled_state_shares": {"O": 0.95, "Si": 0.04, "Hf": 0.0, "Al": 0.01, "Nb": 0.0}, "lowest_empty_state_shares": {"O": 0.34, "Si": 0.0, "Hf": 0.13, "Al": 0.01, "Nb": 0.52}, "threshold_shift_V": 1.69, "largest_force_left_eV_per_angstrom": 0.081, "dopants": {"Al": {"effective_coordination_number": 3.88, "oxygen_bond_angstrom": 1.771, "share_of_its_oxygens_on_Si": 0.41, "share_of_its_oxygens_on_Hf": 0.5}, "Nb": {"effective_coordination_number": 4.42, "oxygen_bond_angstrom": 1.915, "share_of_its_oxygens_on_Si": 0.0, "share_of_its_oxygens_on_Hf": 0.82}}, "Si_O_Si_bridges": 41, "oxygens_on_one_Si": 14, "O_O_bonds": 0}, "structure_from_the_learned_potentials": {"cell_angstrom": [10.5, 10.5, 29.0], "elements": "O O Si O O Si O O O O Si Si O Si O O Si Si Si O Si O O O Si Si O O O O Si Si O O O O Si O O O O O Si O Si Si O Si O O O O Si O O O O O O O O Si O Si Si Si O O Si O O O O O Hf O O O O O O Hf Hf Hf Hf O Hf Hf O O O O O O O Hf O Hf O O O O O O Hf O Hf Hf O O Hf O Hf O O O O O Hf Hf Hf O O Hf O O O Hf O O O Hf Hf O O Hf O O O O Hf Hf O O O O O O Al O Al Al O Nb O O O Al Al Al O O O Nb O O", "tags": "1001110011011110011100101001010001101000000101000011000101100111111101012112212121111221111122222121122112221122212211111111222211122122121122221111111111111111111111", "positions_angstrom": [[10.194, 5.724, 10.635], [4.109, 6.675, 7.522], [1.584, 4.051, 8.046], [7.17, 9.323, 19.352], [8.381, 7.545, 11.225], [0.832, 4.58, 10.97], [2.352, 7.379, 5.769], [8.678, 5.124, 7.663], [3.861, 1.685, 10.304], [8.691, 3.445, 9.719], [1.629, 8.667, 6.49], [9.259, 6.358, 14.042], [9.628, 6.708, 15.627], [1.752, 8.657, 9.759], [7.842, 10.002, 12.811], [1.655, 8.47, 8.116], [7.398, 9.168, 8.579], [7.086, 7.026, 12.075], [7.649, 0.184, 11.361], [4.457, 2.648, 12.571], [3.836, 0.393, 6.347], [2.869, 3.189, 7.578], [4.212, 5.397, 10.891], [0.127, 3.354, 7.881], [4.638, 2.545, 14.144], [7.943, 5.652, 6.299], [7.91, 9.407, 5.479], [0.351, 8.283, 10.518], [6.96, 10.434, 7.658], [4.661, 9.703, 10.076], [5.672, 6.67, 7.942], [6.789, 10.482, 6.038], [5.194, 10.15, 5.797], [2.146, 10.232, 9.811], [5.821, 7.995, 12.022], [5.534, 3.272, 6.704], [9.944, 7.178, 11.3], [0.074, 8.82, 6.002], [6.182, 8.06, 8.638], [6.534, 6.389, 6.611], [7.602, 4.289, 5.426], [2.514, 9.981, 6.095], [3.943, 3.288, 6.348], [6.248, 1.017, 11.455], [9.007, 8.393, 6.204], [3.195, 10.296, 14.112], [3.984, 0.674, 7.953], [2.973, 6.073, 6.516], [8.116, 2.613, 7.329], [3.692, 1.853, 5.594], [0.104, 3.209, 11.452], [1.704, 4.318, 9.635], [9.042, 3.619, 8.177], [3.614, 4.779, 5.694], [7.008, 1.477, 5.393], [4.277, 0.99, 14.634], [8.846, 6.849, 5.652], [1.738, 5.214, 12.104], [8.111, 3.289, 12.311], [8.65, 8.45, 7.803], [5.913, 5.393, 8.91], [3.662, 0.302, 9.505], [8.916, 1.175, 11.074], [9.077, 2.77, 11.13], [5.125, 2.147, 11.178], [5.652, 4.953, 10.442], [10.227, 7.068, 12.948], [5.856, 3.358, 10.433], [7.038, 2.917, 6.163], [7.665, 9.727, 10.054], [1.665, 5.462, 7.268], [1.59, 8.167, 15.587], [0.463, 6.054, 23.6], [8.885, 1.494, 14.546], [0.121, 0.905, 15.55], [8.103, 7.795, 21.592], [5.383, 0.8, 21.787], [6.577, 10.426, 15.558], [8.148, 2.544, 23.546], [1.726, 9.849, 19.548], [0.458, 2.554, 23.606], [1.638, 7.748, 19.698], [3.15, 7.059, 15.122], [8.024, 3.246, 14.227], [2.988, 2.949, 16.747], [0.456, 9.557, 23.607], [6.855, 4.295, 23.173], [6.438, 0.415, 19.947], [0.622, 10.315, 17.209], [1.7, 0.349, 14.487], [4.62, 9.901, 19.987], [0.818, 2.775, 15.884], [8.103, 4.293, 21.588], [8.148, 9.54, 23.552], [5.382, 4.3, 21.783], [1.605, 7.805, 23.178], [0.133, 0.802, 21.79], [10.458, 8.421, 16.415], [2.853, 7.811, 21.591], [1.823, 4.323, 17.723], [6.797, 1.723, 18.497], [8.103, 0.792, 21.594], [5.382, 7.803, 21.785], [7.074, 6.946, 18.3], [0.096, 0.647, 19.055], [0.131, 7.805, 21.791], [4.267, 2.55, 22.072], [6.854, 7.795, 23.176], [1.7, 2.042, 19.101], [3.758, 0.976, 17.31], [1.603, 0.805, 23.181], [8.152, 6.039, 23.546], [9.518, 2.549, 22.075], [5.27, 6.115, 19.84], [5.706, 2.548, 23.6], [2.899, 9.556, 23.551], [7.001, 4.053, 18.97], [9.343, 1.406, 17.552], [8.572, 7.934, 19.378], [3.233, 0.663, 19.251], [0.279, 4.716, 16.105], [9.741, 2.528, 19.858], [9.377, 9.657, 15.291], [0.849, 4.053, 19.436], [2.854, 4.303, 21.587], [2.904, 6.055, 23.542], [2.901, 2.558, 23.549], [9.52, 6.049, 22.074], [8.226, 3.58, 16.353], [4.591, 2.186, 19.918], [4.543, 3.711, 17.556], [9.516, 9.552, 22.078], [6.852, 0.795, 23.178], [3.834, 9.201, 15.186], [5.71, 6.048, 23.597], [4.271, 6.052, 22.069], [1.087, 5.902, 20.041], [0.132, 4.3, 21.789], [8.689, 6.061, 20.048], [3.511, 7.009, 13.257], [1.608, 4.302, 23.176], [4.266, 9.552, 22.076], [5.705, 9.548, 23.604], [2.854, 0.809, 21.594], [4.64, 6.559, 16.475], [6.137, 2.934, 14.566], [10.39, 7.787, 18.362], [5.166, 9.067, 17.509], [7.913, 10.379, 14.5], [9.868, 4.417, 18.079], [4.339, 8.797, 11.516], [5.56, 3.061, 18.722], [3.558, 3.413, 14.955], [5.051, 7.34, 18.068], [9.597, 9.67, 20.004], [7.72, 6.656, 13.602], [1.813, 5.572, 15.415], [6.979, 5.652, 19.613], [4.965, 10.262, 16.141], [3.047, 6.26, 11.755], [2.872, 7.802, 10.7], [9.537, 4.729, 14.284], [3.471, 9.853, 12.628], [8.478, 3.012, 18.033], [6.741, 5.577, 11.465], [3.194, 7.451, 18.654]]}, "structure_after_r2SCAN": {"cell_angstrom": [10.5, 10.5, 29.0], "elements": "O O Si O O Si O O O O Si Si O Si O O Si Si Si O Si O O O Si Si O O O O Si Si O O O O Si O O O O O Si O Si Si O Si O O O O Si O O O O O O O O Si O Si Si Si O O Si O O O O O Hf O O O O O O Hf Hf Hf Hf O Hf Hf O O O O O O O Hf O Hf O O O O O O Hf O Hf Hf O O Hf O Hf O O O O O Hf Hf Hf O O Hf O O O Hf O O O Hf Hf O O Hf O O O O Hf Hf O O O O O O Al O Al Al O Nb O O O Al Al Al O O O Nb O O", "tags": "1001110011011110011100101001010001101000000101000011000101100111111101012112212121111221111122222121122112221122212211111111222211122122121122221111111111111111111111", "positions_angstrom": [[10.252, 5.77, 10.648], [4.109, 6.675, 7.522], [1.584, 4.051, 8.046], [7.426, 9.722, 19.25], [8.422, 7.573, 11.165], [0.888, 4.626, 10.972], [2.352, 7.379, 5.769], [8.678, 5.124, 7.663], [3.927, 1.707, 10.294], [8.72, 3.501, 9.726], [1.629, 8.667, 6.49], [9.363, 6.557, 13.99], [9.788, 6.983, 15.544], [1.787, 8.704, 9.727], [7.956, 10.092, 12.791], [1.655, 8.47, 8.116], [7.398, 9.168, 8.579], [7.141, 7.086, 12.038], [7.708, 0.235, 11.328], [4.539, 2.776, 12.501], [3.836, 0.393, 6.347], [2.869, 3.189, 7.578], [4.266, 5.399, 10.923], [0.127, 3.354, 7.881], [4.764, 2.753, 14.061], [7.943, 5.652, 6.299], [7.91, 9.407, 5.479], [0.381, 8.353, 10.473], [6.96, 10.434, 7.658], [4.71, 9.727, 10.07], [5.672, 6.67, 7.942], [6.789, 10.482, 6.038], [5.194, 10.15, 5.797], [2.191, 10.269, 9.814], [5.902, 8.08, 12.017], [5.534, 3.272, 6.704], [9.991, 7.249, 11.24], [0.074, 8.82, 6.002], [6.182, 8.06, 8.638], [6.534, 6.389, 6.611], [7.602, 4.289, 5.426], [2.514, 9.981, 6.095], [3.943, 3.288, 6.348], [6.307, 1.062, 11.468], [9.007, 8.393, 6.204], [3.362, 10.515, 14.043], [3.984, 0.674, 7.953], [2.973, 6.073, 6.516], [8.116, 2.613, 7.329], [3.692, 1.853, 5.594], [0.159, 3.258, 11.467], [1.735, 4.341, 9.634], [9.042, 3.619, 8.177], [3.614, 4.779, 5.694], [7.008, 1.477, 5.393], [4.483, 1.181, 14.545], [8.846, 6.849, 5.652], [1.795, 5.263, 12.11], [8.182, 3.396, 12.278], [8.65, 8.45, 7.803], [5.913, 5.393, 8.91], [3.709, 0.322, 9.499], [8.972, 1.233, 11.056], [9.139, 2.824, 11.109], [5.199, 2.188, 11.133], [5.703, 4.975, 10.441], [10.307, 7.243, 12.882], [5.951, 3.387, 10.405], [7.038, 2.917, 6.163], [7.701, 9.76, 10.044], [1.665, 5.462, 7.268], [1.729, 8.47, 15.303], [0.688, 6.43, 23.476], [9.033, 1.776, 14.461], [0.313, 1.228, 15.4], [8.328, 8.171, 21.467], [5.607, 1.176, 21.662], [6.8, 10.699, 15.512], [8.372, 2.919, 23.422], [1.95, 10.214, 19.426], [0.682, 2.93, 23.481], [1.826, 8.114, 19.561], [3.336, 7.352, 14.995], [8.126, 3.51, 14.166], [3.144, 3.28, 16.694], [0.68, 9.932, 23.483], [7.08, 4.67, 23.049], [6.637, 0.786, 19.81], [0.81, 10.651, 17.072], [1.904, 0.658, 14.407], [4.833, 10.273, 19.881], [0.979, 3.074, 15.862], [8.328, 4.668, 21.464], [8.372, 9.916, 23.428], [5.607, 4.675, 21.659], [1.83, 8.181, 23.054], [0.357, 1.178, 21.665], [10.67, 8.722, 16.246], [3.078, 8.187, 21.467], [2.009, 4.703, 17.657], [6.954, 2.083, 18.362], [8.328, 1.167, 21.469], [5.607, 8.178, 21.661], [7.279, 7.333, 18.164], [0.311, 0.992, 18.91], [0.355, 8.18, 21.667], [4.492, 2.926, 21.948], [7.078, 8.171, 23.052], [1.913, 2.408, 18.947], [3.967, 1.328, 17.214], [1.828, 1.18, 23.057], [8.377, 6.415, 23.422], [9.743, 2.925, 21.951], [5.485, 6.495, 19.718], [5.931, 2.924, 23.476], [3.123, 9.932, 23.427], [7.186, 4.403, 18.885], [9.483, 1.708, 17.486], [8.795, 8.296, 19.222], [3.438, 1.03, 19.14], [0.46, 5.034, 16.017], [9.956, 2.885, 19.754], [9.584, 9.956, 15.175], [1.029, 4.434, 19.318], [3.078, 4.678, 21.463], [3.128, 6.43, 23.417], [3.126, 2.933, 23.425], [9.745, 6.424, 21.95], [8.331, 3.879, 16.292], [4.793, 2.569, 19.809], [4.714, 4.08, 17.438], [9.741, 9.927, 21.954], [7.077, 1.17, 23.054], [4.007, 9.449, 15.15], [5.934, 6.424, 23.473], [4.495, 6.427, 21.945], [1.271, 6.281, 19.963], [0.357, 4.675, 21.665], [8.886, 6.439, 19.916], [3.622, 7.16, 13.137], [1.833, 4.678, 23.052], [4.491, 9.928, 21.952], [5.93, 9.923, 23.48], [3.078, 1.184, 21.47], [4.847, 6.904, 16.359], [6.239, 3.189, 14.504], [10.617, 8.13, 18.222], [5.362, 9.434, 17.439], [8.1, 10.64, 14.417], [10.042, 4.768, 17.962], [4.387, 8.827, 11.51], [5.742, 3.434, 18.59], [3.66, 3.596, 14.866], [5.238, 7.693, 17.94], [9.852, 10.012, 19.881], [7.803, 6.746, 13.578], [2.028, 5.874, 15.39], [7.183, 6.032, 19.445], [5.17, 10.563, 16.022], [3.084, 6.31, 11.697], [2.906, 7.842, 10.671], [9.691, 4.944, 14.25], [3.577, 9.968, 12.592], [8.662, 3.336, 17.952], [6.773, 5.624, 11.478], [3.365, 7.795, 18.518]]}, "run_times": ["melt and quench of 2 cells with the learned potential PET-MAD, 64 runs (166 atoms): 2,433 to 7,485 s each on 4 vCPUs (AMD EPYC, Intel Xeon).", "r²SCAN relaxation, 128 runs (166 atoms): 93 to 1,123 s each on 16 vCPUs (AMD EPYC, Intel Xeon).", "HSE06 single point, 4 runs (166 atoms): 483 to 681 s each on 16 vCPUs (AMD EPYC)."]}